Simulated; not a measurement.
{"formula": "Li8PuO6", "space_group": "R-3", "property": "magnetic ordering temperature, exchange couplings and magnons", "method": {"name": "r²SCAN+U (U = 1 eV on Pu) fit to collinear orders' energies, with a classical Monte Carlo", "program": "The DFT code and UppASD 6.0.2", "known_error": "Our tests had too few crystals with such spins to give its error."}, "notes": ["The couplings are from the energies of collinear orders, with the relaxed crystal held. 6 runs were made, in cells of up to 30 atoms. The k-meshes have 32 points.", "The Curie–Weiss temperature is much rougher than an ordering temperature, and can have the wrong sign where couplings compete.", "With the same couplings, quantum spins S would have mean-field and Curie–Weiss temperatures (S + 1)/S times as large as these classical ones.", "With a U the couplings and magnons may still be too strong. Classical spins order too low, which can hide that in the temperature.", "The remaining notes are on the crystal's structure and ground state.", "r²SCAN+U can choose the wrong magnetic order, or give one to a crystal that really has none."], "caution": "The crystal's structure or ground state is in some doubt; see the notes after the results.", "structure": {"cell": {"a": 5.564, "c": 16.074}, "sites": [["Li", "6c", 0, 0, 0.3575], ["Li", "18f", 0.0232, 0.3769, 0.876], ["Pu", "3a", 0, 0, 0], ["O", "18f", 0.0075, 0.358, 0.7525]], "relaxed_in": "r²SCAN+U (U = 1 eV on Pu)", "starting_structure": "a calculated one from the Open Quantum Materials Database"}, "values": {"curie_temperature_K": null}, "ground_state": {"method": "r²SCAN+U", "program": "dft", "energy_above_hull_meV_per_atom": 18, "magnetic_order": "ferromagnetic"}, "notes_on_the_results": {"notes": ["Because of the f moments of Pu, none of the figures below is given as a value.", "They are fitted to E = −Σ J e·e over pairs of unit vectors, so a positive J favours parallel spins. There are 3 couplings, out to 8.4 Å, which take in those of longer bonds. They have as many terms as there are energies, so nothing tests the fit. The spins are Pu 4.0 μB, by the orders' net moments. Spin–orbit coupling is left out, and the functional describes the f moments of Pu badly, so what follows may be far from the truth.", "The chief couplings in meV, each with the first atom's number of such neighbours: Pu–Pu +0.01 (6 at 5.56 Å), +0.11 (6 at 6.25 Å), 0.00 (6 at 8.37 Å).", "All of one atom's couplings add up to: Pu +0.74 meV.", "In the model this order is stable against every small turn, so no spiral, canting or other order lies lower.", "In a classical Monte Carlo (UppASD) it orders at 2.1 K, against 2.8 K in mean field. The Curie–Weiss temperature is +2.8 K for these classical spins.", "Magnons, by UppASD's linear spin-wave theory without anisotropy: their band is 0.67 meV wide, and the stiffness D of ħω = Dq² is 1.8 meV Å², the geometric mean of three principal values that run from 1.1 to 4.8. That is an exchange stiffness A of 0.02 pJ/m.", "The remaining notes are on the crystal's structure and ground state.", "The ground state's moments on plutonium are the spins alone, without the orbital moments that spin–orbit coupling brings. The real moments on plutonium, and their order, may be quite different, or they may vanish."]}, "run_times": {"this_property": ["r²SCAN+U single point, 4 runs (30 atoms, 32 k-points, spin-polarised): 16 to 20 s each on 16 vCPUs (Intel Xeon), summing to 71 s.", "r²SCAN+U single point, 2 runs (30 atoms, 32 k-points, spin-polarised): 35 to 38 s each on 4 vCPUs (Intel Xeon).", "UppASD, classical Heisenberg Monte Carlo temperature scan with the model's ground state and spin waves (1 spin and 9 couplings per cell, supercells of some thousands of spins): 18 s on 16 vCPUs (AMD EPYC).", "Together these used 29 vCPU-minutes."]}}